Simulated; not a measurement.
{"formula": "SrTiO3", "space_group": "Pm-3m", "property": "a dopant's or impurity's charge states, levels and formation energy", "of": {"defect": "Ni on Sr's site"}, "series": ["Guests on Sr's site in SrTiO3 (Pm-3m)", "Ni on Sr's site in different crystals"], "results": {"r²SCAN": {"method": {"name": "r²SCAN supercell at one k-point, searched from several starting structures in PBEsol, corrected for its size, and set against HSE06's band edges, with the energies of the states that are stable or nearly so from a larger supercell of 130 atoms", "program": "VASP 6.6.1 for the supercells and the alignment of the band edges, and our DFT code for the host's permittivities, gap in HSE06 and competing phases, with our own scripts for the search, the relaxations and the size correction", "known_error": "As it's run here, against 45 measured levels of 3d metals on a site (19 in Si or Ge), this method was 0.21 eV off on average, or 17% of the gap (101% at worst), and mostly too high, where guessing mid-gap is 24% off. Any that it didn't find in the gap (8) count as at its edge. That missed our pass mark, since it often mistook the change from one guest to another. As it's run here, 30 levels of 3d metals were 0.19 eV from measured ones on average, or 22% of their mean depth, and mostly too high. Any that it didn't find in the gap (1) count as at its edge. The tests of the method as it's run here weren't blind: the calculation, and our rules for which values count, were refined after results on those cases had been seen, though nothing was fitted to them. With earlier builds and no larger supercell, a blind test passed our mark on 28 levels of Ti to Cu, nearly all in tetrahedral semiconductors, whose depths were 0.18 eV from measured ones on average (21% of the mean depth), though both in gaps of over 3.5 eV were 0.8 eV too high. Formation energies were checked only for 8 interstitial 3d metals in Si, and were 0.43 eV (16%) from measured ones on average, and mostly too low.", "formation_energies": "They are VASP's, all lowered by 0.12 eV, which is our DFT code's difference from it on single points at a charge of 0, each with its own elements. That is because VASP's PAW files here are lighter."}, "values": {"host_band_gap_in_HSE06_eV": 3.33, "stable_charges": [2, 1, 0, -1], "transition_levels": [{"charges": "+2/+1", "above_valence_band_eV": 0.65, "below_conduction_band_eV": 2.68}, {"charges": "+1/0", "above_valence_band_eV": 1.6}, {"charges": "0/-1", "above_valence_band_eV": 2.82, "below_conduction_band_eV": 0.51}], "formation_energy_with_fermi_level_at_valence_band_top_eV": {"+2": -0.66, "+1": 0.0, "0": 1.6, "-1": 4.42, "-2": 8.1}, "formation_energy_with_fermi_level_in_mid_gap_eV": 1.6, "growth_for_these_energies": {"favours_the_defect": "most", "chemical_potentials_from_elements_at_0_K_eV": {"Ni": -1.31, "Sr": -6.09}, "in_equilibrium_with": ["solid NiTiO₃ from the Materials Project"]}, "unpaired_electrons": {"+2": 0, "+1": 1, "0": null, "-1": 1}}, "bader_charges": {"method": "Bader's partition of r²SCAN's density in our DFT code, on VASP's structures and spins, in units of e. They are usually much smaller than formal charges.", "by_the_cell's_charge": {"+2": {"guest": 1.48, "atom_that_it_replaces": 1.63, "nearest_neighbours": [{"element": "O", "count": 5, "mean_charge": -1.14, "in_the_perfect_crystal": -1.32}]}, "+1": {"guest": 1.38, "atom_that_it_replaces": 1.63, "nearest_neighbours": [{"element": "O", "count": 5, "mean_charge": -1.23, "in_the_perfect_crystal": -1.32}]}, "0": {"guest": 1.01, "atom_that_it_replaces": 1.63, "nearest_neighbours": [{"element": "O", "count": 4, "mean_charge": -1.25, "in_the_perfect_crystal": -1.32}]}, "−1": {"guest": 0.76, "atom_that_it_replaces": 1.63, "nearest_neighbours": [{"element": "O", "count": 4, "mean_charge": -1.31, "in_the_perfect_crystal": -1.32}]}}}, "second_code": {"method": "Our DFT code repeated the stable states in r²SCAN as single points on VASP's structures and spins, with its own PAW files and its own energies of the elements. It then searched each for a lower electronic state, with the spin free and the atoms held. The structures, the band edges, any change in a larger supercell and any hydrogen-like estimate are taken from the first calculation, so those aren't checked.", "levels_above_valence_band": {"(+2/+1)": {"VASP_eV": 0.65, "dft_eV": 0.71, "difference_as_percent_of_the_gap": 1.6}, "(+1/0)": {"VASP_eV": 1.6, "dft_eV": 1.59, "difference_as_percent_of_the_gap": -0.4}, "(0/−1)": {"VASP_eV": 2.82, "dft_eV": 2.9, "difference_as_percent_of_the_gap": 2.2}}, "formation_energy_from_the_elements_in_mid_gap": {"VASP_eV": 6.5, "dft_eV": 6.38, "difference_as_percent": -1.8}, "search_by_charge": {"+2": "It found no state more than 0.05 eV lower.", "+1": "It found no state more than 0.05 eV lower.", "0": "It found no state more than 0.05 eV lower.", "−1": "It found no state more than 0.05 eV lower."}}, "g0w0": {"method": "Our DFT code ran G₀W₀ from r²SCAN, without spin–orbit coupling, on the host's own cell, with a k-mesh of 4×4×4, and on the defect's closed shells, with the supercell's 60 sites and one k-point. A closed shell's quasiparticle gives the level with the atoms held, and our own code corrects that for the cell's size, taking its charge as a point. VASP's energy of the relaxation that follows is added where an electron leaves, and subtracted where one arrives. A level that takes several electrons at once is the mean of its steps. These levels weren't converged in the cell's size or checked against measurements, and a d or f level can depend strongly on the functional from which G₀W₀ starts.", "host's_gap_eV": 3.41, "levels": {"(+2/+1)": {"r²SCAN's_level_as_percent_of_HSE06's_gap": 20, "G₀W₀'s_level_above_its_valence_band_eV": 0.46, "as_percent_of_its_gap": 14, "steps": [{"from_charge": 2, "to_charge": 1, "G₀W₀'s_level_with_the_atoms_held_eV": 1.32, "change_in_a_larger_supercell_eV": 0.11}]}, "(+1/0)": {"r²SCAN's_level_as_percent_of_HSE06's_gap": 48, "G₀W₀'s_level_above_its_valence_band_eV": 1.56, "as_percent_of_its_gap": 46, "steps": [{"from_charge": 0, "to_charge": 1, "G₀W₀'s_level_with_the_atoms_held_eV": 0.64, "r²SCAN's_relaxation_energy_eV": 0.75, "further_fall_to_the_orientation_as_found_eV": 0.1, "note": "That relaxation is to the final state as relaxed again from its copy nearest the initial structure. The further fall is probably an artefact of this supercell and its k-point. It enters the level as a relaxation does, since the larger supercell's change counts from the orientation as found.", "change_in_a_larger_supercell_eV": 0.08}]}}}}, "HSE06": {"method": {"name": "HSE06 supercell at one k-point, with the atoms relaxed from where r²SCAN left them after a search in PBEsol, and also from where the other hybrid did, and corrected for its size, with r²SCAN's changes of energy in a larger supercell of 130 atoms", "program": "Our DFT code, after the semilocal runs in VASP 6.6.1, with our own scripts for the search, the relaxations and the size correction", "known_error": "As it's run here, against 45 measured levels of 3d metals on a site (19 in Si or Ge), this method was 0.18 eV off on average, or 16% of the gap (101% at worst), where guessing mid-gap is 24% off. Any that it didn't find in the gap (7) count as at its edge. That missed our pass mark, since it often mistook the change from one guest to another. As it's run here, 30 levels of 3d metals were 0.18 eV from measured ones on average, or 21% of their mean depth. Any that it didn't find in the gap (5) count as at its edge. The tests of the method as it's run here weren't blind: the calculation, and our rules for which values count, were refined after results on those cases had been seen, though nothing was fitted to them."}, "values": {"host_band_gap_eV": 3.33, "stable_charges": [2, 1, 0, -1], "transition_levels": [{"charges": "+2/+1", "above_valence_band_eV": 0.3, "below_conduction_band_eV": 3.03}, {"charges": "+1/0", "above_valence_band_eV": 1.05, "below_conduction_band_eV": 2.28}, {"charges": "0/-1", "above_valence_band_eV": 2.95, "below_conduction_band_eV": 0.38}], "capture_of_a_carrier": {"charge_before": 1, "captures": "electron", "zero_phonon_line_eV": 2.28, "relaxation_energy_eV": 1.03, "mean_phonon_energy_meV": 83, "huang_rhys_factor": null, "classical_barrier_to_nonradiative_capture_eV": 0.38, "emission_peak_if_radiative_eV": 1.25, "emission_width_at_300_K_eV": 0.72}}}, "DD-RSH-CAM": {"method": {"name": "DD-RSH-CAM supercell at one k-point, with the atoms relaxed from where r²SCAN left them after a search in PBEsol, and also from where the other hybrid did, and corrected for its size, with r²SCAN's changes of energy in a larger supercell of 130 atoms", "program": "Our DFT code, after the semilocal runs in VASP 6.6.1, with our own scripts for the search, the relaxations and the size correction", "known_error": "As it's run here, against 42 measured levels of 3d metals on a site (19 in Si or Ge), this method was 0.23 eV off on average, or 19% of the gap (89% at worst), where guessing mid-gap is 24% off. Any that it didn't find in the gap (7) count as at its edge. That missed our pass mark, since it often mistook the change from one guest to another. It gave no value for 3 more. As it's run here, 27 levels of 3d metals were 0.44 eV from measured ones on average, or 51% of their mean depth. We count that as a miss. Any that it didn't find in the gap (7) count as at its edge. It gave no value for 3 more, which may be the harder ones. The tests of the method as it's run here weren't blind: the calculation, and our rules for which values count, were refined after results on those cases had been seen, though nothing was fitted to them."}, "values": {"host_band_gap_eV": 4.27, "stable_charges": [2, 1, 0, -2], "transition_levels": [{"charges": "+2/+1", "above_valence_band_eV": 0.62, "below_conduction_band_eV": 3.65}, {"charges": "+1/0", "above_valence_band_eV": 1.02, "below_conduction_band_eV": 3.25}, {"charges": "0/-2", "above_valence_band_eV": 4.25, "below_conduction_band_eV": 0.02}], "capture_of_a_carrier": {"charge_before": 1, "captures": "electron", "zero_phonon_line_eV": 3.25, "relaxation_energy_eV": 1.18, "mean_phonon_energy_meV": 69, "huang_rhys_factor": null, "classical_barrier_to_nonradiative_capture_eV": 0.9, "emission_peak_if_radiative_eV": 2.07, "emission_width_at_300_K_eV": 0.72}}}}, "formation_energy_from_the_elements_in_mid_gap": {"about": "The guest comes from its element at 0 K, and any atom that it replaces returns to its own, so no compound limits their chemical potentials. The Fermi level is in the middle of HSE06's gap, and each method has its own lowest charge there. The elements have r²SCAN's structures and magnetic orders in each method, but for weak moments and moves worth under 0.05 eV, and any change that r²SCAN found in a larger supercell is added in each. Unless it's noted otherwise, the r²SCAN and rev-vdW-DF2 values are VASP's, shifted by our DFT code's difference from it on single points in r²SCAN. The HSE06 value comes from the same code and supercells as its levels, with no dispersion forces. The rev-vdW-DF2 value comes from single points in VASP on r²SCAN's structures and spins, at each charge within 0.5 eV of the lowest in r²SCAN. HSE06's and rev-vdW-DF2's formation energies haven't been checked against measurements. HSE06's value rests on elemental Ni, and a hybrid is poorly suited to a magnetic metal.", "r²SCAN": {"program": "VASP, shifted towards our DFT code", "charge": 0, "energy_eV": 6.38}, "HSE06": {"program": "our DFT code", "charge": 0, "energy_eV": 5.25, "by_charge_with_fermi_level_at_valence_band_top_eV": {"+2": 3.91, "+1": 4.21, "0": 5.25, "−1": 8.21}}, "rev-vdW-DF2": {"program": "VASP, shifted towards our DFT code", "charge": 0, "energy_eV": 6.5}, "agreement": {"on_the_sign": "they agree", "spread_eV": 1.25, "spread_as_percent_of_the_mean_size": 21}}, "explaining_quantities": {"about": "These are for the first supercell, and the charges that came out stable, except those whose energy is only an estimate. Each functional relaxes from the last one's structure, and stops once it's predicted to gain under 8 meV more (16 in r²SCAN, after its first step), so distances may be a few hundredths of an Å off its own minimum, or still the last one's. One k-point can split bonds that should be equal, by as much as 6% for a soft centre in a narrow gap, and so a splitting of that size doesn't show a real distortion. A guest's move off its site may be false too. Orbitals are Kohn–Sham ones at the supercell's one k-point, which misses the band edges, and count from that functional's own valence-band top with no correction for the cell's charge, so they aren't transition levels. The nearest atoms needn't all be bonded.", "host_band_edges_on_r²SCAN's_structure_with_the_mean_potentials_aligned": {"r²SCAN": {"valence_band_top_eV": 0.0, "conduction_band_bottom_eV": 2.24}, "HSE06": {"valence_band_top_eV": -0.7, "conduction_band_bottom_eV": 2.63}}, "r²SCAN": {"moments_and_shares": "within VASP's atomic spheres", "nearest_atoms_of_the_replaced_atom_Å": {"O": [2.76, 2.76, 2.76, 2.76, 2.76, 2.76, 2.76, 2.76, 2.76, 2.76, 2.76, 2.76]}, "by_charge": {"+2": {"nearest_atoms_Å": {"O": [1.9, 1.91, 1.91, 1.92, 3.24, 3.25], "Ti": [2.71, 2.71, 3.52], "Sr": [3.28, 3.3]}, "guest_off_its_site_Å": 1.14, "largest_move_of_a_host_atom_Å": 0.54, "the_cell's_moment_μB": 0, "highest_filled_orbital": {"eV": -0.39, "percent_on_the_guest": 0}, "lowest_empty_orbital": {"eV": 0.31, "percent_on_the_guest": 55}}, "+1": {"nearest_atoms_Å": {"O": [1.93, 1.93, 1.94, 1.94, 1.99, 3.23, 3.24], "Ti": [2.7, 2.7, 3.48], "Sr": [3.29, 3.3]}, "guest_off_its_site_Å": 1.07, "largest_move_of_a_host_atom_Å": 0.53, "the_cell's_moment_μB": 1, "moment_on_the_guest_μB": 0.88, "highest_filled_orbital": {"eV": -0.29, "percent_on_the_guest": 25}, "lowest_empty_orbital": {"eV": 1.01, "percent_on_the_guest": 48}}, "0": {"is_settled": false, "nearest_atoms_Å": {"O": [1.87, 1.87, 1.88, 1.89, 3.25, 3.29, 3.3], "Sr": [2.72], "Ti": [2.84, 2.86, 2.86, 2.86]}, "guest_off_its_site_Å": 1.51, "largest_move_of_a_host_atom_Å": 0.32, "the_cell's_moment_μB": 0, "highest_filled_orbital": {"eV": 0.81, "percent_on_the_guest": 81}, "lowest_empty_orbital": {"eV": 2.63, "percent_on_the_guest": 0}}, "-1": {"nearest_atoms_Å": {"O": [2.0, 2.01, 2.05, 2.05, 3.16, 3.21, 3.29], "Sr": [2.74], "Ti": [2.76, 2.8, 2.85, 2.85]}, "guest_off_its_site_Å": 1.46, "largest_move_of_a_host_atom_Å": 0.3, "the_cell's_moment_μB": 1, "moment_on_the_guest_μB": 0.9, "highest_filled_orbital": {"percent_on_the_guest": 91}, "lowest_empty_orbital": {"eV": 2.69, "percent_on_the_guest": 2}}}}, "HSE06": {"moments_and_shares": "Hirshfeld's and Voronoi's, in our DFT code", "nearest_atoms_of_the_replaced_atom_Å": {"O": [2.76, 2.76, 2.76, 2.76, 2.76, 2.76, 2.76, 2.76, 2.76, 2.76, 2.76, 2.76]}, "by_charge": {"+2": {"nearest_atoms_Å": {"O": [1.88, 1.88, 1.89, 1.9, 3.27, 3.27], "Ti": [2.7, 2.7, 3.52], "Sr": [3.25, 3.26]}, "guest_off_its_site_Å": 1.18, "largest_move_of_a_host_atom_Å": 0.58, "the_cell's_moment_μB": 0, "highest_filled_orbital": {"eV": -0.42, "percent_on_the_guest": 0}, "lowest_empty_orbital": {"percent_on_the_guest": 52}}, "+1": {"nearest_atoms_Å": {"O": [1.92, 1.92, 1.93, 1.93, 1.98, 3.25, 3.26], "Ti": [2.7, 2.71, 3.47], "Sr": [3.28, 3.29]}, "guest_off_its_site_Å": 1.1, "largest_move_of_a_host_atom_Å": 0.55, "the_cell's_moment_μB": 1, "moment_on_the_guest_μB": 0.96, "highest_filled_orbital": {"eV": -0.4, "percent_on_the_guest": 1}, "lowest_empty_orbital": {"eV": 2.16, "percent_on_the_guest": 43}}, "0": {"nearest_atoms_Å": {"O": [1.93, 1.93, 2.07, 2.1, 3.05, 3.08, 3.15], "Ti": [2.93, 2.94, 2.95, 2.95], "Sr": [2.94]}, "guest_off_its_site_Å": 1.18, "largest_move_of_a_host_atom_Å": 0.21, "the_cell's_moment_μB": 2, "moment_on_the_guest_μB": 1.69, "highest_filled_orbital": {"eV": -0.01, "percent_on_the_guest": 18}, "lowest_empty_orbital": {"eV": 3.86, "percent_on_the_guest": 22}}, "-1": {"nearest_atoms_Å": {"O": [2.07, 3.17, 3.22, 3.23], "Sr": [2.75], "Ti": [2.81, 2.84, 2.85, 2.85]}, "guest_off_its_site_Å": 1.42, "largest_move_of_a_host_atom_Å": 0.26, "the_cell's_moment_μB": 1, "moment_on_the_guest_μB": 0.92, "highest_filled_orbital": {"eV": 1.55, "percent_on_the_guest": 89}, "lowest_empty_orbital": {"eV": 3.86, "percent_on_the_guest": 1}}}}, "DD-RSH-CAM": {"moments_and_shares": "Hirshfeld's and Voronoi's, in our DFT code", "nearest_atoms_of_the_replaced_atom_Å": {"O": [2.76, 2.76, 2.76, 2.76, 2.76, 2.76, 2.76, 2.76, 2.76, 2.76, 2.76, 2.76]}, "by_charge": {"+2": {"nearest_atoms_Å": {"O": [2.05, 2.06, 2.07, 2.15, 3.09, 3.1, 3.36], "Ti": [2.79, 2.95, 3.32, 3.37]}, "guest_off_its_site_Å": 0.95, "largest_move_of_a_host_atom_Å": 0.48, "the_cell's_moment_μB": 0, "moment_on_the_guest_μB": 1.81, "highest_filled_orbital": {"eV": -0.39, "percent_on_the_guest": 0}, "lowest_empty_orbital": {"eV": 2.14, "percent_on_the_guest": 2}}, "+1": {"nearest_atoms_Å": {"O": [2.0, 2.07, 2.09, 2.09, 2.11, 3.11, 3.14], "Ti": [2.71, 2.84, 3.36], "Sr": [3.31, 3.35]}, "guest_off_its_site_Å": 1.01, "largest_move_of_a_host_atom_Å": 0.44, "the_cell's_moment_μB": 1, "moment_on_the_guest_μB": 1.82, "highest_filled_orbital": {"eV": -0.37, "percent_on_the_guest": 0}, "lowest_empty_orbital": {"eV": 2.53, "percent_on_the_guest": 2}}, "0": {"nearest_atoms_Å": {"O": [1.97, 1.98, 2.05, 2.06, 3.08, 3.08, 3.1], "Ti": [2.94, 2.95, 2.96, 2.96], "Sr": [2.99]}, "guest_off_its_site_Å": 1.16, "largest_move_of_a_host_atom_Å": 0.24, "the_cell's_moment_μB": 2, "moment_on_the_guest_μB": 1.82, "highest_filled_orbital": {"eV": -0.25, "percent_on_the_guest": 3}, "lowest_empty_orbital": {"eV": 4.78, "percent_on_the_guest": 0}}, "-2": {"nearest_atoms_Å": {"O": [2.05, 2.09, 2.13, 3.16, 3.2, 3.24], "Sr": [2.79], "Ti": [2.82, 2.84, 2.85, 2.87]}, "guest_off_its_site_Å": 1.37, "largest_move_of_a_host_atom_Å": 0.25, "the_cell's_moment_μB": 0, "moment_on_the_guest_μB": -0.95, "highest_filled_orbital": {"eV": 2.38, "percent_on_the_guest": 3}, "lowest_empty_orbital": {"eV": 4.92, "percent_on_the_guest": 0}}}}}, "structure": {"host": {"relaxed_in": "r²SCAN", "relaxed_by": "our DFT code", "cell": {"a": 3.907}, "sites": [["Sr", "1a", 0, 0, 0], ["Ti", "1b", 0.5, 0.5, 0.5], ["O", "3c", 0, 0.5, 0.5]], "starting_structure": "a measured one from the Crystallography Open Database"}, "defect_in_r²SCAN": {"supercell_vectors_Å": [[3.907, 7.813, 3.907], [3.907, 3.907, -7.813], [-3.907, 7.813, -3.907]], "the_16_nearest_atoms_from_the_guest_by_charge_Å": {"+2": [["O", -0.01, 1.25, 1.28], ["O", 1.44, -0.76, 0.98], ["O", 1.45, 0.98, -0.77], ["O", -1.45, 0.99, -0.77], ["O", -1.46, -0.78, 0.97], ["Ti", -2.09, 1.21, 1.22], ["Ti", 2.08, 1.22, 1.24], ["O", 0.0, -3.06, 1.07], ["O", -0.01, 1.06, -3.07], ["Sr", 0.01, 3.19, -0.77], ["Sr", 0.0, -0.79, 3.2], ["Ti", -1.85, -2.78, 1.12], ["Ti", -1.87, 1.1, -2.78], ["Ti", 1.9, 1.14, -2.78], ["Ti", 1.92, -2.8, 1.16], ["O", -2.1, -0.82, -2.8]], "+1": [["O", 1.46, 1.02, -0.75], ["O", 1.46, -0.75, 1.02], ["O", -1.48, -0.75, 1.01], ["O", -1.46, 1.04, -0.74], ["O", -0.01, 1.4, 1.42], ["Ti", 2.02, 1.27, 1.28], ["Ti", -2.02, 1.26, 1.28], ["O", 0.0, -3.03, 1.11], ["O", -0.01, 1.09, -3.05], ["Sr", 0.01, 3.21, -0.71], ["Sr", 0.0, -0.73, 3.22], ["Ti", -1.85, 1.16, -2.71], ["Ti", -1.85, -2.72, 1.18], ["Ti", 1.91, 1.19, -2.72], ["Ti", 1.92, -2.73, 1.2], ["O", -2.1, -0.77, -2.76]], "0, not settled": [["O", -0.31, 0.0, -1.85], ["O", -0.23, 0.0, 1.86], ["O", -0.23, -1.86, 0.01], ["O", -0.31, 1.86, 0.0], ["Sr", -2.72, -0.01, 0.0], ["Ti", -0.48, 1.97, 1.99], ["Ti", -0.48, -2.0, -1.98], ["Ti", -0.46, 1.99, -2.0], ["Ti", -0.47, -1.99, 2.0], ["O", 1.55, 2.02, -2.02], ["O", 1.54, -2.01, -2.1], ["O", 1.54, 2.1, 2.03], ["O", 1.56, -2.09, 2.11], ["O", -2.36, -1.89, 1.87], ["O", -2.37, -1.95, -1.82], ["O", -2.35, 1.87, 1.94]], "-1": [["O", -0.31, 1.98, -0.04], ["O", -0.42, -1.97, -0.03], ["O", -0.3, 0.0, -2.03], ["O", -0.46, 0.0, 2.0], ["Sr", -2.74, 0.0, -0.06], ["Ti", -0.5, 1.95, 1.89], ["Ti", -0.49, -1.97, 1.92], ["Ti", -0.49, 1.96, -2.01], ["Ti", -0.5, -1.97, -2.01], ["O", 1.51, -1.95, 1.97], ["O", 1.5, 1.94, 2.08], ["O", 1.5, -2.12, -2.03], ["O", 1.51, 2.12, -2.11], ["O", -2.4, 1.83, -1.9], ["O", -2.39, 2.0, 1.81], ["O", -2.41, -1.82, -1.98]]}}}, "notes": {"on all the methods": ["The perfect crystal gains by a distortion that a defect or a carrier set off in another calculation, so it is probably unstable at 0 K. These numbers count from the undistorted form, and a state whose cell has taken up that distortion comes out too low.", "Charges from +2 to −2 were calculated, in a supercell of 60 atoms whose images lie 9.6 Å apart. There, at one mean-value k-point, away from Γ, VASP relaxed 96 defect structures with PBEsol, and then, with r²SCAN, the best at each charge that the defect held. A relaxation stops, often at its first step in the second functional, once it is predicted to gain under 4 meV more in the first or 8 meV in the second (16 after its first step), and that gain is counted. One that runs out of steps may have up to 50 meV left. The size correction (after Kumagai and Oba) uses a static permittivity taken as over 200. In our DFT code's perturbation theory with r²SCAN a polar vibration is imaginary, at 91i cm⁻¹, so the crystal has no static permittivity of its own, and that vibration is taken as real and very soft. Of the structures in PBEsol, 60 began from random distortions, at charges of +2, +1, 0, −1 and −2. Where PBEsol left other forms near the best there, the lowest few were relaxed in r²SCAN too. Last, ten in PBEsol began from the best structure of a nearby charge. That stage found no clearly lower state that is counted.", "An electron that might trap itself beside it wasn't sought.", "Only the nearest neighbours are listed, so longer bonds may be left out.", "Every value leaves out spin–orbit coupling, which in r²SCAN narrows the host's gap by 0.02 eV (1%).", "The host was relaxed with its symmetry kept. On a coarser k-mesh that both codes took, VASP's gap with the supercell's PAW files differs from our DFT code's in HSE06 by −0.077 eV (−2.3%), and in DD-RSH-CAM by −0.089 eV (−2.1%). The conduction-band bottom is set by our DFT code's gap, so depths below it from VASP's cells would change by as much against VASP's own.", "DD-RSH-CAM's share of exact exchange comes from the electronic permittivity in r²SCAN, and wasn't made self-consistent. Fitted to the screening in the random-phase approximation on r²SCAN's bands, its inverse range is 1.43 Å⁻¹.", "The search can still miss a lower structure. In 91 settled defects of a random sample, twelve further random starting structures at each charge that they held lowered the least energy at some Fermi level by over 0.1 eV in 11, in r²SCAN's first supercell. The median of those falls was 0.4 eV (17% of the gap), and the largest 1.9 eV. Counting unstable charges too, 27 of 424 states fell by over 0.1 eV. This record's values include no such further random structures.", "To scale any error here, 0.1 eV is 3% of this crystal's gap in HSE06. The tests and other runs of ours that the methods' notes cite mostly used earlier builds of the programs."], "on r²SCAN": ["Aligned by the mean electrostatic potential, HSE06's valence-band top lies 0.70 eV below r²SCAN's, and its conduction-band bottom 0.39 eV above r²SCAN's, whose gap is 2.24 eV with the supercell's settings. Unless it is said below, a deep level stays put while those edges move, so its depth changes by that edge's shift.", "With r²SCAN, VASP also relaxed the states that are stable or nearly so in a larger supercell, of 130 atoms whose images lie 12.4 Å apart, and corrected them likewise. That changed their energies by −0.26 eV at +2, −0.15 eV at +1, −0.08 eV at 0 and −0.03 eV at −1. The results include those changes, while the structures and the relaxation that follows a capture are the first cell's. Any other charge takes the change of the nearest one that was repeated. Counting from the valence-band top, the first cell alone gave (+2/+1) at 0.54 eV; (+1/0) at 1.53 eV; (0/−1) at 2.77 eV. A still larger cell might move (+2/+1) by up to as much again, either way.", "At a charge of 0, it has 4 O at 1.88 Å, where Sr had 12 O at 2.76 Å (of which 8 O are now 3.25 to 4.09 Å away), and lies 1.5 Å off the site. At a charge of −1, with one unpaired electron and 79% of the atoms' spin on one Ni, it has 4 O at 2.00 to 2.05 Å, where Sr had 12 O at 2.76 Å (of which 8 O are now 3.16 to 4.07 Å away), and lies 1.5 Å off the site. At a charge of +1, with one unpaired electron and 73% of the atoms' spin on one Ni, it has 5 O at 1.93 to 1.99 Å, where Sr had 12 O at 2.76 Å (of which 7 O are now 3.23 to 3.77 Å away), and lies 1.1 Å off the site.", "At a charge of −2 it or the atoms near it can rearrange, but the best such structure that was found misses being stable by 0.34 eV where it comes nearest: it has 4 O at 1.89 to 2.88 Å, where Sr had 12 O at 2.76 Å (of which 8 O are now 3.10 to 4.26 Å away), and lies 1.6 Å off the site.", "Its luminescence isn't settled, since in one parabola the forces would account for under half of the relaxation within the cell (as where a bond forms or breaks, or more rarely where one k-point sets the two states' unlike orientations apart in energy). The atoms then move, by 10.4 amu^½ Å in mass-weighted distance. Any error in HSE06's gap passes into these energies. The two charges' structures weren't found in matching places and orientations, and copies that are alike in the crystal can differ in energy in this supercell at its one k-point. So the final state was relaxed again from its copy nearest the initial structure, and ended 0.06 eV higher.", "Where Ni has a partly filled d or f shell, its levels are less sure, since r²SCAN misplaces such a shell. The spin isn't settled, since in the first supercell, with two unpaired electrons the charge of 0 lies only about 0.07 eV higher than with none.", "O₂ is taken as no richer than at 1000 K and 1 bar, and all else is at 0 K. With the Fermi level less than 0.33 eV above the valence-band top its energy is below zero, so it would form until it had pushed the Fermi level back.", "The level (+2/+1) lies inside r²SCAN's own valence band, and would leave the gap if it moved with that edge to HSE06's. In such a compound of Ti, HSE06's gap may be too wide as well as too narrow, and the levels' depths err with it. The edges' error also passes into the formation energies of charged states, and of those with a shallow or localised carrier.", "The chemical potentials rest on energies at 0 K in r²SCAN, by our DFT code, of the elements, the host and any competing phases, each relaxed within its symmetry and searched for lower magnetic states in small cells. Those phases were picked from lists of known and predicted crystals by earlier calculations and learned potentials' estimates, so one may have been missed. Unmeasured cells that seem to be only the host with a little of the guest weren't counted.", "The formation energy depends only on the difference between the two chemical potentials, and other pairs may give the same."], "on HSE06": ["Our DFT code then relaxed the perfect cell and eight of the defect's structures in HSE06, on the same lattice. The perfect cell's atoms hardly moved. The valence-band top is the perfect cell's highest level, moved by HSE06's step from its k-point to the true top, and the gap of 3.3 eV is HSE06's by our DFT code.", "At each structure's end our DFT code searched for a lower electronic state, with the net spin free. The atoms were held in that search, so it can miss a state that is lower only once they have moved. At a charge of −2 the state that counts is that search's, with opposed moments and no net spin, and lies 0.81 eV below the state with no net spin from which the search began, which is part of its gain on relaxing.", "At a charge of +2 the defect was also relaxed from the structure and spin that it has in DD-RSH-CAM, which gave no clearly lower state that it holds tightly. At a charge of +1 the defect was also relaxed from the structure and spin that it has in DD-RSH-CAM, which gave no clearly lower state that it holds tightly.", "With r²SCAN, VASP also relaxed the states that are stable or nearly so in a larger supercell, of 130 atoms whose images lie 12.4 Å apart, and corrected them likewise. That changed their energies by −0.26 eV at +2, −0.15 eV at +1, −0.08 eV at 0 and −0.03 eV at −1. HSE06 wasn't run in that cell, and its energies at those charges are given the same changes. A still larger cell might move a level by up to as much again, either way. Any other charge takes the change of the nearest one that was repeated.", "As the Fermi level rises through the gap, the defect's charge goes from +2 to +1, then 0, then −1. (+2/+1) lies 0.30 eV above the valence-band top and 3.03 eV below the conduction-band bottom. (+1/0) lies 1.05 eV above the valence-band top and 2.28 eV below the conduction-band bottom. (0/−1) lies 2.95 eV above the valence-band top and 0.38 eV below the conduction-band bottom.", "Counting from the valence-band top, the study from r²SCAN's energies, in the same gap, has (+2/+1) at 0.65 eV; (+1/0) at 1.60 eV; (0/−1) at 2.82 eV.", "At a charge of 0, with two unpaired electrons and 84% of the atoms' spin on one Ni, it has 4 O at 1.93 to 2.10 Å, where Sr had 12 O at 2.76 Å (of which 8 O are now 3.05 to 3.83 Å away), and lies 1.2 Å off the site. At a charge of +1, with one unpaired electron and 75% of the atoms' spin on one Ni, it has 5 O at 1.92 to 1.98 Å, where Sr had 12 O at 2.76 Å (of which 7 O are now 3.25 to 3.84 Å away), and lies 1.1 Å off the site.", "The defect's own relaxation in HSE06 gained 0.13 eV at +2, 0.10 eV at +1, 0.09 eV at 0, 0.08 eV at −1 and 0.92 eV at −2.", "At a charge of +1 the defect can capture an electron from the conduction-band bottom, which frees 2.28 eV. The atoms then move, by 9.0 amu^½ Å in mass-weighted distance, and give 1.03 eV to phonons, so the emission peaks at 1.25 eV. Of that relaxation, 0.37 eV is the correction for the cell's size, mostly for the ions' polarisation beyond it. The motion and its forces are only those within the cell. By the forces that set off that motion, the phonons' mean energy is 83 meV. That makes the band 0.69 eV wide at half its height in the cold, and 0.72 eV at 300 K. The two states' parabolas cross 0.38 eV up, which is the classical barrier to capture without light. Any error in HSE06's gap passes into these energies. Stiff modes rule the phonons' mean energy, and far softer ones the atoms' motion, so that Huang–Rhys factor can't be trusted. This isn't the light of a transition within Ni's own d or f shells, which wasn't calculated. This hybrid's light, as it's calculated here, wasn't checked against measurement.", "Where Ni has a partly filled d or f shell, its levels are less sure, since its starting structures and spins come from semilocal functionals, and a hybrid too can misplace such a shell. That near the valence-band top, and at so high a charge, (+2/+1) may not lie in the gap at all, given the error of the correction for the cell's size.", "In such a compound of Ti, HSE06's gap may be too wide as well as too narrow, and the levels' depths err with it."], "on DD-RSH-CAM": ["Our DFT code then relaxed the perfect cell and eight of the defect's structures in DD-RSH-CAM, on the same lattice. The perfect cell's atoms hardly moved. The valence-band top is the perfect cell's highest level, moved by DD-RSH-CAM's step from its k-point to the true top, and the gap of 4.3 eV is DD-RSH-CAM's by our DFT code. DD-RSH-CAM's share of exact exchange falls from 100% at short range to 18% at long range, which is the inverse of the crystal's electronic permittivity, and is half way between at 0.3 Å. Where a band edge is made of d levels whose shell isn't full, DD-RSH-CAM's gap can be far too wide: by 1 to 3 eV in the monoxides from MnO to NiO (Liu et al., 2020, J. Phys.: Condens. Matter 32, 015502). In our tests it is 0.7 eV too wide in TiO₂, whose shell is empty, and in LiCoO₂, whose cobalt has no moment, it is 6.5 eV where HSE06 gives 4.2.", "At each structure's end our DFT code searched for a lower electronic state, with the net spin free. The atoms were held in that search, so it can miss a state that is lower only once they have moved. At a charge of +2 the state that counts is that search's, with opposed moments and no net spin, and lies 1.48 eV below the state with no net spin from which the search began, which is part of its gain on relaxing. At a charge of 0 the state that counts is that search's, with two unpaired electrons, and lies 1.10 eV below the state with no net spin from which the search began, which is part of its gain on relaxing. At a charge of −2 the state that counts is that search's, with opposed moments and no net spin, and lies 2.27 eV below the state with no net spin from which the search began, which is part of its gain on relaxing.", "At a charge of +2 the defect was also relaxed from the structure and spin that it has in HSE06, which gave no clearly lower state that it holds tightly. At a charge of +1 the defect was also relaxed from the structure and spin that it has in HSE06, which gave no clearly lower state that it holds tightly.", "With r²SCAN, VASP also relaxed the states that are stable or nearly so in a larger supercell, of 130 atoms whose images lie 12.4 Å apart, and corrected them likewise. That changed their energies by −0.26 eV at +2, −0.15 eV at +1, −0.08 eV at 0 and −0.03 eV at −1. DD-RSH-CAM wasn't run in that cell, and its energies at those charges are given the same changes. A still larger cell might move a level by up to as much again, either way. Any other charge takes the change of the nearest one that was repeated.", "As the Fermi level rises through the gap, the defect's charge goes from +2 to +1, then 0, then −2. (+2/+1) lies 0.62 eV above the valence-band top and 3.65 eV below the conduction-band bottom. (+1/0) lies 1.02 eV above the valence-band top and 3.25 eV below the conduction-band bottom. (0/−2) lies 4.25 eV above the valence-band top and 0.02 eV below the conduction-band bottom. It takes more than one electron at once (negative U), and there the charge −1 lies 0.31 eV higher.", "Counting from the valence-band top, the study from r²SCAN's energies, in HSE06's gap of 3.3 eV, has (+2/+1) at 0.65 eV; (+1/0) at 1.60 eV; (0/−1) at 2.82 eV.", "At a charge of 0, with two unpaired electrons and 91% of the atoms' spin on one Ni, it has 4 O at 1.97 to 2.06 Å, where Sr had 12 O at 2.76 Å (of which 8 O are now 3.08 to 3.74 Å away), and lies 1.2 Å off the site. At a charge of +1, with one unpaired electron and 61% of the atoms' spin on one Ni, it has 5 O at 2.00 to 2.11 Å, where Sr had 12 O at 2.76 Å (of which 7 O are now 3.11 to 3.77 Å away), and lies 1.0 Å off the site.", "The defect's own relaxation in DD-RSH-CAM gained 1.70 eV at +2, 0.59 eV at +1, 1.19 eV at 0, 0.14 eV at −1 and 2.74 eV at −2.", "At a charge of +1 the defect can capture an electron from the conduction-band bottom, which frees 3.25 eV. The atoms then move, by 8.0 amu^½ Å in mass-weighted distance, and give 1.18 eV to phonons, so the emission peaks at 2.07 eV. Of that relaxation, 0.39 eV is the correction for the cell's size, mostly for the ions' polarisation beyond it. The motion and its forces are only those within the cell. By the forces that set off that motion, the phonons' mean energy is 69 meV. That makes the band 0.67 eV wide at half its height in the cold, and 0.72 eV at 300 K. The two states' parabolas cross 0.90 eV up, which is the classical barrier to capture without light. Any error in DD-RSH-CAM's gap passes into these energies. Stiff modes rule the phonons' mean energy, and far softer ones the atoms' motion, so that Huang–Rhys factor can't be trusted. This isn't the light of a transition within Ni's own d or f shells, which wasn't calculated. This hybrid's light, as it's calculated here, wasn't checked against measurement.", "Where Ni has a partly filled d or f shell, its levels are less sure, since its starting structures and spins come from semilocal functionals, and a hybrid too can misplace such a shell. That near the conduction-band bottom, and at so high a charge, (0/−2) may not lie in the gap at all, given the error of the correction for the cell's size.", "The search can miss holes that are trapped on separate anions, and the hybrid was given a further start for them only where its notes say so, on one choice of atoms. So a state with several holes may lie lower than any here, by some tenths of an eV or more, which would move or add levels on the valence band's side."]}, "run_times": ["HSE06 single point, with a search for lower states, in our DFT code, 2 runs (60 atoms): 207 to 262 s each on 8 vCPUs (AMD EPYC).", "HSE06 relaxation, with a search for lower states, in our DFT code, 11 runs (60 atoms): 83 to 5,468 s each on 8 vCPUs (AMD EPYC, Intel Xeon).", "HSE06 band edges of the host in our DFT code (5 atoms): 6 s on 16 vCPUs (AMD EPYC).", "DD-RSH-CAM single point, with a search for lower states, in our DFT code, 2 runs (60 atoms): 386 to 924 s each on 8 vCPUs (AMD EPYC, Intel Xeon).", "DD-RSH-CAM relaxation, with a search for lower states, in our DFT code, 11 runs (60 atoms): 120 to 8,478 s each on 8 vCPUs (AMD EPYC, Intel Xeon).", "DD-RSH-CAM band edges of the host in our DFT code (5 atoms): 7 s on 16 vCPUs (AMD EPYC).", "HSE06 single point of a reference in our DFT code, 2 runs (1 atoms): 17 to 104 s each on 8 vCPUs (AMD EPYC).", "r²SCAN single point, with a search for lower states, in our DFT code, 5 runs (60 atoms): 43 to 197 s each on 8 vCPUs (AMD EPYC, Intel Xeon).", "r²SCAN single point of a reference in our DFT code, 2 runs (1 atoms): 3 to 5 s each on 8 vCPUs (AMD EPYC).", "G₀W₀ of the host in our DFT code (5 atoms): 16 s on 16 vCPUs (Intel Xeon).", "G₀W₀ of a doped supercell in our DFT code, 2 runs (60 atoms): 70 to 71 s each on 16 vCPUs (Intel Xeon)."]}